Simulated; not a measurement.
{"formula": "EuLu2O4", "space_group": "Pnma", "property": "magnetic ordering temperature, exchange couplings and magnons", "method": {"name": "r²SCAN+U (U = 5.4 eV on Eu) linear response, with a classical Monte Carlo", "program": "The DFT code and UppASD 6.0.2", "known_error": "In our tests its ordering temperature was within a fifth of the measured one for two antiferromagnetic insulators of Eu, but up to nearly twice it for two ferromagnetic ones and for MnF₂, and 14 to 41% too low for 9 of 12 insulators of 3d elements."}, "notes": ["These values belong to the calculated collinear order, which may well not be the real one, and another order would have others.", "The spins are turned slightly, with all the electrons free to relax, and the energy is mapped on E = −Σ J e·e over pairs of unit vectors, so a positive J favours parallel spins.", "The magnons are from linear spin-wave theory without anisotropy.", "The response is on a k-mesh of 48 points, with 292 empty bands and a smearing of 0.05 eV.", "The Curie–Weiss temperature is much rougher than an ordering temperature, and can have the wrong sign where couplings compete.", "A coupling's neighbours are the number of such pairs that an atom of its first site has, on average.", "With the same couplings, quantum spins S would have mean-field and Curie–Weiss temperatures (S + 1)/S times as large as these classical ones.", "The model leaves out the spins' dipolar energy, which matters where they order at a few kelvin.", "With a U the couplings and magnons may still be too strong. Classical spins order too low, which can hide that in the temperature.", "The remaining notes are on the crystal's structure and ground state.", "r²SCAN can make the volume of a compound of divalent Eu 5% too small.", "r²SCAN puts europium's filled 4f states too high, so the real gap may be much wider than r²SCAN's.", "r²SCAN can choose the wrong magnetic order, or give one to a crystal that really has none."], "caution": "Some of these results are doubtful; see the notes after them.", "structure": {"cell": {"a": 9.891, "b": 3.322, "c": 11.713}, "sites": [["Eu", "4c", 0.2468, 0.25, 0.151], ["Lu", "4c", 0.0749, 0.25, 0.3882], ["Lu", "4c", 0.0784, 0.25, 0.8908], ["O", "4c", 0.077, 0.25, 0.5768], ["O", "4c", 0.2899, 0.25, 0.8285], ["O", "4c", 0.3756, 0.25, 0.5209], ["O", "4c", 0.4824, 0.25, 0.2832]], "relaxed_in": "r²SCAN", "starting_structure": "a calculated one from the Materials Project"}, "values": {"neel_temperature_K": 8.2, "mean_field_temperature_K": 29, "curie_weiss_temperature_K": 27, "model_keeps_the_order": true, "magnon_bandwidth_meV": 4.2, "fastest_magnon_speed_km_per_s": 0.16, "slowest_magnon_speed_km_per_s": 0.04, "mean_spins_with_what_they_induce_μB": {"Eu": 6.99}, "chief_couplings": [{"pair": "Eu–Eu", "distance_Å": 3.32, "neighbours": 2, "spins": "parallel", "J_meV": 3.53}, {"pair": "Eu–Eu", "distance_Å": 5.46, "neighbours": 2, "spins": "opposed", "J_meV": -0.09}, {"pair": "Eu–Eu", "distance_Å": 6.09, "neighbours": 4, "spins": "parallel", "J_meV": 0.05}]}, "ground_state": {"method": "r²SCAN", "program": "dft", "energy_above_hull_meV_per_atom": 0, "magnetic_order": "antiferromagnetic", "kind_of_order_is_decided_in_this_method": false}, "notes_on_the_results": {"notes": ["In this calculation it is an insulator.", "All of one atom's couplings add up to: Eu +7.45 meV. In such a sum each counts as positive where it favours this order. The model fades them out between 7 and 14 Å, and each sum is of the faded ones, though the chief couplings are given whole. In the model, parallel spins lie 0.17 meV per spin above this order, with the structure held.", "In the model this order is stable against every small turn, so no spiral, canting or other order lies lower.", "In one direction its order has next to no stiffness, since its layers or chains are hardly coupled or since couplings cancel, and a lone layer or chain of such spins never quite orders. So the Monte Carlo's figure is only an estimate: the temperature at which the order spreads across the finite sample that was simulated, or across one of its layers. Whether and where the real crystal orders would depend on its anisotropy and on quantum fluctuations, which are left out.", "In our tests this response put near neighbours' couplings up to about 4 meV too far in favour of the order that it started from. With couplings as weak as these, that can decide whether the order is stable, and raise its temperature and its magnons' energies and speeds.", "The remaining notes are on the crystal's structure and ground state.", "The magnetic order is undecided, since the lowest states are too close to rank with confidence.", "The gap depends on the order: in r²SCAN and on the same k-points, another state, with a net moment of 7.0 μB per formula unit, has a gap that is 0.11 eV narrower."]}, "run_times": {"this_property": ["r²SCAN+U single point (28 atoms, 48 k-points, spin-polarised, light settings): 25 s on 16 vCPUs (AMD EPYC).", "r²SCAN+U single point with exchange couplings (28 atoms, 48 k-points, spin-polarised): 14 min on 16 vCPUs (AMD EPYC).", "UppASD, classical Heisenberg Monte Carlo temperature scan with the model's ground state and spin waves (4 spins and 224 couplings per cell, supercells of some thousands of spins): 19 s on 16 vCPUs (AMD EPYC).", "Together these used 3.9 vCPU-hours."]}}